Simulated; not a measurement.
{"film": "CoSi2", "face": "CoSi₂(111)", "precursor": "CoCl2", "co_reactants": ["SiH3Cl"], "about": "A calculated cycle of thermal atomic layer deposition (ALD), in growth on one face of the film itself, so it says nothing of nucleation on another material. Its values are calculated, and use a measurement only where they say so. The precursor and the process may never have been tried, and volatility wasn't calculated. * marks an adsorbed species, (g) a gas and (s) a solid. Formulas show which atoms are joined, and no multiple bonds.", "caveat": "In rev-vdW-DF2's tests of this slab with Cl, CO and an adatom, a finer k-mesh than the energies' moved an energy of adsorption by up to 0.02 eV (1.6%), a wider cell (where the site was the same) by 0.01 eV (1.2%), and more held layers by 0.09 eV (7.5%), where the percentages are of those energies' mean size.", "series": ["Thermal ALD on CoSi₂(111) with SiH3Cl, in which the metal's precursor changes", "Thermal ALD on CoSi₂(111) from CoCl2, in which the co-reactant changes", "Thermal ALD from CoCl2 and SiH3Cl, in which the film or its face changes"], "conditions": "CoCl2 at 10 Pa for 2 s, then SiH3Cl at 100 Pa for 10 s, each followed by 5 s in vacuum. Single CoCl2 units are in equilibrium with larger molecules, which are taken to land as such units with no barrier.", "method": {"slab": "The slab was cut from the crystal at rev-vdW-DF2's lattice (a = 5.349 Å), and is 10.7 Å thick, with its lowest 50% of atoms held and Si outermost. In rev-vdW-DF2 it had the lowest surface energy of 18 endings of 9 low-index faces that aren't polar, each in its smallest cell, at chemical potentials midway between those of the film's equilibria with its two neighbouring solids.", "dft": "Plane-wave PAW DFT in our DFT code. Each adsorbed fragment and each step was calculated alone on a slab about 11 to 14 Å wide. Learned potentials proposed poses and paths, and rev-vdW-DF2 gave the structures and the adsorbates' harmonic vibrations. r²SCAN+rVV10, optB88-vdW and RPBE are single points on those. optB88-vdW is close kin to rev-vdW-DF2, so their agreement shows little. RPBE has no dispersion, and can leave a molecule unbound on those structures, which acts as a false barrier to its landing, so its kinetics means little for bulky precursors.", "network": "The steps were listed by rule: the loss of each ligand, the scissions of small fragments, chosen transfers of H and of ligands, and the ways to volatile products. A step outside that list may be faster. A metal complex or silane that any of our cycles doses is taken only in the pose in which it lands, even where a step makes it on the face. Some have a form that is lower by 0.2 to about 2 eV, so such a step can be far too slow.", "rates": "Harmonic transition-state theory, on the adsorbates' own modes less a saddle's lowest, with those under 50 cm⁻¹ raised to that, and ideal gases with their full entropy. There's no tunnelling, and equivalent paths count once. Diffusion and a molecule's landing in its adsorbed state are assumed to have no barrier. An atom joins or leaves a solid, with no barrier, as a bare adatom. On a flat face a lone one usually lies well above the solid, so the last ligand may leave more easily at a real step or island. A metal atom can also do so with one of the face's O, as at a kink, and in a further run with one halogen. Either can give etching, which may or may not be real. Where DFT's layers of a compound film's own elements, or of Al or Zn, gather into islands, atoms also pass straight between those and the solids, which can speed etching as well as growth, though a step's values are a lone adatom's. Other atoms first have to leave theirs.", "simulation": "Our own mean-field rate equations, with 15 sites a nm² and nothing fitted to measurements, ran from the clean face for up to 100 cycles. Residues can go on building up for thousands, so even a growth that isn't marked as still changing may later fall, or stop. By-products never return, one with a metal, Si or B but no C or H leaves no faster than its vapour pressure in that functional allows (where it isn't also a reactant, and the calculated solids and 100 Pa of O2 can make it up; RPBE's is often many powers of ten above the others', and can give false etching), and the face keeps its structure. In a cycle, residues stay on top and block the face, and a solid that their chemical potentials favour is only noted. The precursor was also run by itself, on the steps that all its cycles on this face share, and once more with its metal's carbides, nitrides, oxides and phosphides free to grow and one atomic layer of the film within reach. Any carbon of its own can also become graphite, with no barrier, in a third such run, and in no other. In those three its own O, and its N except on a nitride, are crowded as its other fragments are. No other solid has a surface of its own, so the model can miss the growth of an oxide that ends a real window. The cycles ended sooner only where they repeated exactly, or were very slow to integrate. Any others are marked as still changing if their deposit varied by over 5% plus 0.005 atoms a nm² in the last 30, unless they swing. A swing's mean can depend on the time steps. The metal and each calculated compound of the film's two elements can grow, with no barrier to nucleation or to mixing, though a bare metal atom reaches a compound only through its pure solid, and one atomic layer of the earlier film can react in each cycle, or in the whole of a reactant's run by itself. Many windows rest on that depth. Si or B that nothing takes up stays adsorbed, so its dose limits itself by assumption. Bare foreign adatoms that are under 1e-20 a site name no solid, unless the face also holds islands of them, or bare carbon chains.", "crowding": "A fragment's binding weakens as in DFT's layers of it, or of one with the same two or more atoms other than H, and steeply beyond the densest, which a small cell can make too sharp for a large ligand. Any other, and NH3, is raised by the layer's spreading pressure times its van der Waals footprint, and if it's volatile by at most its binding. Any attraction in DFT's layers is left out, unless single atoms gather into islands. A gas with a calculated vapour pressure counts as volatile above 1e-4 Pa, a sharp switch that can itself start or stop the growth. Only this cycle's own layers lend their curves, so another cycle on this face may crowd the same fragment differently. A molecule that may lie on top of the layer takes almost no room, so one that evaporates slowly can pile up past a layer. A metal complex's saddle is raised as its reactants are, and any other by the mean of its two sides. There are no hydrogen bonds between unlike species, so NH3 and H2O are hindered too much. In 5678 of our rev-vdW-DF2 calculations of a fragment or a saddle in a layer of another, made after this rule was chosen, the mean rise was 0.52 eV, and 0.80 eV by this rule, whose mean error was 0.50 eV (77% of the rises' mean size). 40% of those layers were of O, CO, Cl or F, and 75% on pure metals. A full layer can jam, since a step's products need their whole size in it, which can give a false lack of growth. Growth can be very sensitive to those sizes: making one residue 7% smaller cut one cycle's a hundredfold, and giving fragments that differ only in H their own sizes, in place of one, moved some onsets by over 200 K, in several functionals alike. The model also assumes that H crowds only H, that bare metal atoms crowd only each other, that a co-reactant's own O, N, halogen, Si, B, Al or Zn species crowd only each other (but for O beside a halide or oxide precursor), and that all the rest crowd each other. In DFT's layers those groups do crowd each other. The assumption stands in for a real layer's defects and for reactions on top of it, so the groups' amounts can add up to more than a real face holds. One further run has a single group."}, "checks_against_measurements": ["This model missed our pass mark against published processes (70% of each outcome right, and temperatures within 50 K, better than guessing their median and 75% in order). So did an earlier version, whose cases guided its changes. It ran at its own doses, on flat faces, and is fitted to no case, but wasn't built blind to any. Growth counted, self-limited or not, at any temperature that the paper tried, unless one foreign solid stayed favoured. The figures are rev-vdW-DF2's. Its new cases are too few for a pass. Of 6 processes that grew the metal, it grew it in 3, but all of those are just old cases with one more dose. In 6 that grew an oxide or a nitride, it grew no metal, but nothing else either. For 7 precursors, its temperatures of decomposition were a mean 219 K from the published ones (42% of the absolute temperature; +162 K with its sign), or 120 K (23%; +40 K) if their carbon can become graphite, against 85 K for guessing their median. Many of the published ones are only upper bounds, and one is disputed. On the old cases, which are no test of the changes, it grew the metal in 19 of the 24 that did (RPBE in 4, and rev-vdW-DF2 in 2 if every adsorbate crowds every other), and wrongly in 3 of the 11 that didn't. It was off by 78 K (16%; +58 K) in 18 lowest reported temperatures of growth, against 47 K for guessing, and by 267 K (50%; +255 K) in 8 of decomposition, or 126 K (24%; +37 K) with graphite, against 86 K. Temperatures outside 50 to 650 °C count as those ends, and without graphite 9 of the 15 precursors didn't decompose below 650 °C. Most of the processes that grew the metal burn the ligands of Ru, Rh or Ir, and none confirms the model's growth from a chloride, or of a silicide or an aluminide.", "Against the tabulated enthalpies of 26 whole reactions of 12 precursors (halides, carbonyls and RuO₄), for each molecule of precursor, the mean absolute error was 1.57 eV (47% of the mean size) in rev-vdW-DF2, 1.59 (47%) in r²SCAN+rVV10, 1.94 (57%) in optB88-vdW and 1.76 (52%) in RPBE. Every one was too far uphill in every method, so the methods' spread doesn't show this error. VASP repeated three of them in all but RPBE, and was a further 0.05 to 0.36 eV uphill (2% to 13% of the error). In rev-vdW-DF2, 93 differences between them of over 0.3 eV (5.1 on average) were 15% off, and 95% had the right sign. So rev-vdW-DF2 missed our pass mark (0.5 eV and 15%). For 3 that burn two precursors' ligands, the mean absolute error was 5.53 eV (8.9% of the mean size) in rev-vdW-DF2, 4.46 (7.1%) in r²SCAN+rVV10, 5.67 (9.1%) in optB88-vdW and 4.88 (7.8%) in RPBE. So rev-vdW-DF2 missed our pass mark (the same).", "Against 15 barriers of small molecules on Ru, Rh, Ir and NiAl, derived from measurements (three are those of functionals that match molecular beams, one of them RPBE), the mean absolute error was 0.41 eV (46% of the mean size) in rev-vdW-DF2, 0.50 (55%) in r²SCAN+rVV10, 0.35 (39%) in optB88-vdW and 0.16 (18%) in RPBE. On average rev-vdW-DF2 put the 7 from the gas 0.56 eV (77%) too low, the 5 splittings on the surface 0.29 eV (31%) too low and the 3 recombinations 0.28 eV (22%) too high. In rev-vdW-DF2, 29 differences between them of over 0.2 eV (0.87 on average) were 58% off, and 86% had the right sign. So rev-vdW-DF2 missed our pass mark (0.2 eV and 25%, with differences under 50% off and 85% right in sign). RPBE met it. Trends between faces are barely tested. No measured case had a halogen, a precursor or a large ligand, or was on Mo or a silicide.", "Against 9 binding energies of H, O and small molecules on Ru, Rh and Ir, derived from measurements, the mean absolute error was 0.33 eV (29% of the mean size) in rev-vdW-DF2, 0.49 (43%) in r²SCAN+rVV10, 0.33 (29%) in optB88-vdW and 0.29 (25%) in RPBE. In rev-vdW-DF2, all of them were too strong. RPBE's error is mostly that of NH₃ and two alkanes, which it binds too weakly or not at all. In rev-vdW-DF2, 7 differences between them of over 0.2 eV (0.61 on average) were 25% off, and 100% had the right sign. So rev-vdW-DF2 missed our pass mark (0.2 eV and 25%, with differences under 50% off and 85% right in sign). Trends between faces are barely tested. No measured case had a halogen, a precursor or a large ligand, or was on Mo or a compound."], "this_network": {"fragments": 23, "steps": {"with a saddle": 28, "with an estimated top": 1, "dropped, since a fragment of theirs falls apart by itself": 1}, "layers": 7}, "how_steps_are_given": "Each functional's list is the reaction energy and the barrier (electronic, in eV), and log10 of the rate constant per second at 200, 300 and 400 °C. All are for the bare face, and count from reactants that lie apart, so crowding changes them. A rate is the constant times each reactant's coverage, and a landing's is for one site at its dose's pressure. The bonds and the prefactor are rev-vdW-DF2's, and the prefactor goes with the electronic barrier at 300 °C. The lists of fastest steps rank only scissions, chosen transfers and desorption, and not additions or most other reverse steps, which may be faster.", "cycle": {"simulation": "rev-vdW-DF2's at 250 °C", "outcome": "self-limited growth; a dose converts or removes nearly all of the main solid within reach, so the amounts may depend on that assumed depth", "its last cycle's balance for each Co atom, to two figures, without traces but with side reactions, which an endless supply of gas can make huge": "0.49 [CoCl2]2(g) + 4 SiH3Cl(g) → CoSi2(s) + 0.26 SiCl4(g) + 1.8 SiCl2(g) + 5.3 H2(g) + 1.4 HCl(g)", "route": "One closed route along that cycle's net flows, for one unit of CoSi2. Others run beside it, so its net reaction needn't be the balance.", "net": {"reaction": "1/2 [CoCl2]2(g) + 6 SiH3Cl(g) → CoSi2(s) + 4 SiCl2(g) + 9 H2(g)", "electronic energy, and free energy at 200, 300 and 400 °C with each gas at 1 bar, in eV": {"rev-vdW-DF2": [1.23, -2.75, -3.48, -4.22], "r²SCAN+rVV10": [3.26, -0.72, -1.45, -2.19], "optB88-vdW": [1.71, -2.27, -3.0, -3.74], "RPBE": [2.11, -1.87, -2.6, -3.34]}, "agreement": "The functionals agree on the sign at 300 °C, where they differ by up to 2.03 eV, or 77% of its mean size.", "by_other_methods": {"about": "Enthalpy at 298 K, partly from measurement. The gases and the solid's free atoms are in each method, in Gaussians, with rev-vdW-DF2's vibrations. The atoms condense by their elements' measured enthalpies of sublimation (CRC Handbook, 2000), and a compound forms from its elements in rev-vdW-DF2. It has no spin–orbit coupling, whose lowering of a heavy atom would put deposition further downhill. No rate or simulation uses it. Against the tabulated enthalpies of 12 reductions of gaseous halides and oxides by H₂, the mean absolute error was 0.46 eV (20% of the mean size) in ωB97M-V, 0.55 (23%) in ωB97M(2) and 0.35 (15%) in CCSD(T). So ωB97M-V missed our pass mark (0.5 eV and 15%). On the 26 reactions by which the slabs' methods were checked, the mean absolute error was 0.72 eV (21% of the mean size) in ωB97M-V, 0.85 (25%) in ωB97M(2) and 0.32 (9.4%) in CCSD(T). On the 3 that burn ligands, the mean absolute error was 1.68 eV (2.7% of the mean size) in ωB97M-V, 1.68 (2.7%) in ωB97M(2) and 0.32 (2.1%) in CCSD(T) (on the 1 that gave a value). No scored case had Rh or Ir. The double hybrid ωB97M(2) can break down on Ni and Co complexes: it gives 4.0 eV for Ni(CO)4 → Ni + 4 CO, over twice CCSD(T)'s 1.9. No scored case had Co.", "enthalpy_at_25_°C_eV": {"ωB97M-V": 2.02, "ωB97M(2)": 2.4}}}, "doses": [{"dose": "CoCl2", "sum": "2/3 CoSi2(s) + 1/2 [CoCl2]2(g) → 1/3 Co2Si(s) + Co(s) + SiCl2(g)", "steps": [{"step": "[CoCl2]2(g) → 2 CoCl2*", "times": "1/2", "rev-vdW-DF2": [-5.55, 0.0, 3.7, 3.6, 3.3], "r²SCAN+rVV10": [-4.56, 0.0, 3.7, 3.5, 2.7], "optB88-vdW": [-5.26, 0.0, 3.7, 3.6, 3.1], "RPBE": [-3.68, 0.0, 3.1, 1.4, 0.1]}, {"step": "CoCl2* → CoCl* + Cl*", "rev-vdW-DF2": [-0.06, 0.24, 10.2, 10.6, 10.9], "r²SCAN+rVV10": [-0.07, 0.3, 9.5, 10.1, 10.4], "optB88-vdW": [-0.04, 0.26, 10.0, 10.5, 10.8], "RPBE": [-0.05, 0.31, 9.4, 10.0, 10.4], "bonds_at_the_saddle": "Co–Cl 2.66 Å", "log10_prefactor": 12.7}, {"step": "CoCl* → Co* + Cl*", "rev-vdW-DF2": [-0.01, 8.1, 8.9, 9.5], "r²SCAN+rVV10": [-0.33, 0.17, 10.9, 11.2, 11.4], "optB88-vdW": [0.01, 0.46, 7.8, 8.6, 9.3], "RPBE": [0.02, 0.52, 7.2, 8.2, 8.8], "bonds_at_the_saddle": "Co–Cl 2.71 Å", "log10_prefactor": 12.7}, {"step": "Co* → Co(s)", "reaction_energy_eV": {"rev-vdW-DF2": 0.24, "r²SCAN+rVV10": 0.29, "optB88-vdW": 0.21, "RPBE": 0.38}}, {"step": "CoSi2(s) → CoSi(s) + Si*", "times": "2/3", "reaction_energy_eV": {"rev-vdW-DF2": 0.13, "r²SCAN+rVV10": 0.12, "optB88-vdW": 0.24, "RPBE": -0.01}}, {"step": "2 CoSi(s) → Co2Si(s) + Si*", "times": "1/3", "reaction_energy_eV": {"rev-vdW-DF2": 0.98, "r²SCAN+rVV10": 0.86, "optB88-vdW": 0.92, "RPBE": 0.86}}, {"step": "Cl* + Si* → SiCl*", "rev-vdW-DF2": [-0.26, 0.39, 8.7, 9.4, 10.0], "r²SCAN+rVV10": [-0.38, 0.58, 6.6, 7.7, 8.5], "optB88-vdW": [-0.25, 0.28, 9.9, 10.4, 10.8], "RPBE": [-0.49, 8.1, 9.0, 9.5], "bonds_at_the_saddle": "Si–Cl 3.12 Å", "log10_prefactor": 12.8}, {"step": "SiCl* + Cl* → SiCl2*", "rev-vdW-DF2": [-0.04, 0.68, 6.0, 7.2, 8.1], "r²SCAN+rVV10": [0.22, 1.02, 2.3, 4.2, 5.5], "optB88-vdW": [-0.2, 0.53, 7.6, 8.5, 9.2], "RPBE": [0.05, 0.82, 4.5, 6.0, 7.1], "bonds_at_the_saddle": "Si–Cl 2.74 Å", "log10_prefactor": 13.2}, {"step": "SiCl2* → SiCl2(g)", "rev-vdW-DF2": [2.25, 2.25, -6.1, -2.1, 0.6], "r²SCAN+rVV10": [2.75, 2.75, -11.4, -6.5, -3.1], "optB88-vdW": [2.19, 2.19, -5.4, -1.5, 1.1], "RPBE": [1.6, 1.6, 0.9, 3.6, 5.5], "log10_prefactor": 17.7}]}, {"dose": "SiH3Cl", "sum": "1/3 Co2Si(s) + Co(s) + 6 SiH3Cl(g) → 5/3 CoSi2(s) + 3 SiCl2(g) + 9 H2(g)", "steps": [{"step": "SiH3Cl(g) → SiH3Cl*", "times": "6", "rev-vdW-DF2": [-0.29, 0.0, 5.0, 5.0, 4.9], "r²SCAN+rVV10": [-0.29, 0.0, 5.0, 5.0, 4.9], "optB88-vdW": [-0.36, 0.0, 5.0, 5.0, 4.9], "RPBE": [0.14, 0.14, 1.0, 1.5, 1.9]}, {"step": "SiH3Cl* → SiH2Cl* + H*", "times": "6", "note": "Its top is the highest of several saddles.", "rev-vdW-DF2": [-1.05, 0.33, 9.4, 10.0, 10.4], "r²SCAN+rVV10": [-1.31, 0.24, 10.4, 10.8, 11.1], "optB88-vdW": [-0.88, 0.39, 8.8, 9.5, 10.0], "RPBE": [-0.82, 0.4, 8.7, 9.4, 9.9], "bonds_at_the_saddle": "Si–H 1.53 Å", "log10_prefactor": 12.9}, {"step": "SiH2Cl* → SiHCl* + H*", "times": "6", "rev-vdW-DF2": [-0.31, 0.2, 10.9, 11.2, 11.5], "r²SCAN+rVV10": [-0.51, 0.07, 12.3, 12.4, 12.5], "optB88-vdW": [-0.22, 0.26, 10.3, 10.7, 11.0], "RPBE": [-0.35, 0.18, 11.1, 11.4, 11.6], "bonds_at_the_saddle": "Si–H 2.10 Å", "log10_prefactor": 13.0}, {"step": "SiHCl* → SiCl* + H*", "times": "3", "rev-vdW-DF2": [-0.13, 0.88, 4.6, 6.2, 7.2], "r²SCAN+rVV10": [-0.38, 0.92, 4.3, 5.9, 7.0], "optB88-vdW": [0.04, 0.96, 3.9, 5.5, 6.7], "RPBE": [-0.29, 0.88, 4.7, 6.2, 7.3], "bonds_at_the_saddle": "Si–H 1.97 Å", "log10_prefactor": 13.9}, {"step": "SiCl* → Cl* + Si*", "times": "3", "rev-vdW-DF2": [0.26, 0.64, 6.3, 7.5, 8.3], "r²SCAN+rVV10": [0.38, 0.96, 2.9, 4.7, 6.0], "optB88-vdW": [0.25, 0.52, 7.6, 8.6, 9.2], "RPBE": [0.49, 0.93, 3.3, 5.0, 6.2], "bonds_at_the_saddle": "Si–Cl 3.12 Å", "log10_prefactor": 13.2}, {"step": "SiHCl* + Cl* → SiHCl2*", "times": "3", "rev-vdW-DF2": [0.01, 0.23, 10.1, 10.5, 10.8], "r²SCAN+rVV10": [0.2, 0.37, 8.5, 9.2, 9.7], "optB88-vdW": [-0.07, 0.18, 10.6, 10.9, 11.2], "RPBE": [-0.02, 0.22, 10.1, 10.6, 10.9], "bonds_at_the_saddle": "Cl–Si 2.71 Å", "log10_prefactor": 12.5}, {"step": "SiHCl2* → SiCl2* + H*", "times": "3", "rev-vdW-DF2": [-0.17, 0.35, 9.0, 9.6, 10.1], "r²SCAN+rVV10": [-0.36, 0.23, 10.3, 10.7, 10.9], "optB88-vdW": [-0.09, 0.4, 8.5, 9.2, 9.7], "RPBE": [-0.21, 0.33, 9.2, 9.8, 10.2], "bonds_at_the_saddle": "Si–H 2.43 Å", "log10_prefactor": 12.7}, {"step": "SiCl2* → SiCl2(g)", "times": "3", "values": "as above"}, {"step": "1/3 Co2Si(s) + Si* → 2/3 CoSi2(s)", "reaction_energy_eV": {"rev-vdW-DF2": -0.41, "r²SCAN+rVV10": -0.37, "optB88-vdW": -0.47, "RPBE": -0.28}}, {"step": "1/2 Co(s) + Si* → 1/2 CoSi2(s)", "times": "2", "reaction_energy_eV": {"rev-vdW-DF2": -0.63, "r²SCAN+rVV10": -0.51, "optB88-vdW": -0.66, "RPBE": -0.47}}, {"step": "2 H* → H2*", "times": "9", "rev-vdW-DF2": [0.66, 1.22, 1.5, 3.9, 5.5], "r²SCAN+rVV10": [0.96, 1.37, -0.1, 2.6, 4.4], "optB88-vdW": [0.55, 1.17, 2.0, 4.3, 5.9], "RPBE": [0.55, 1.21, 1.6, 3.9, 5.6], "bonds_at_the_saddle": "H–H 0.77 Å", "log10_prefactor": 14.6}, {"step": "H2* → H2(g)", "times": "9", "rev-vdW-DF2": [0.05, 0.05, 11.2, 11.2, 11.1], "r²SCAN+rVV10": [0.04, 0.04, 11.3, 11.3, 11.2], "optB88-vdW": [0.06, 0.06, 11.1, 11.1, 11.0], "RPBE": [-0.01, 0.0, 11.9, 11.7, 11.6], "log10_prefactor": 11.6}]}]}, "competing_reactions": {"fastest_steps_of_each_reactant_and_ligand": {"CoCl2*": [{"step": "CoCl2* → CoCl* + Cl*", "values": "as above"}, {"step": "CoCl2* + Si* → CoCl* + SiCl*", "rev-vdW-DF2": [-0.31, 0.51, 7.4, 8.4, 9.0], "r²SCAN+rVV10": [-0.45, 0.58, 6.6, 7.7, 8.5], "optB88-vdW": [-0.29, 0.41, 8.5, 9.2, 9.8], "RPBE": [-0.54, 0.56, 6.9, 7.9, 8.7], "bonds_at_the_saddle": "Co–Cl 3.50 Å, Cl–Si 2.96 Å", "log10_prefactor": 12.8}, {"step": "CoCl2* + SiH3* → CoCl* + SiH3Cl*", "note": "Its top isn't a converged saddle, but is held where a learned potential's was. In DFT further bonds parted beyond its top.", "rev-vdW-DF2": [0.72, 0.72, 6.3, 7.3, 8.0], "r²SCAN+rVV10": [0.96, 0.96, 3.7, 5.7, 7.0], "optB88-vdW": [0.57, 0.57, 6.0, 7.0, 7.7], "RPBE": [0.41, 0.56, 5.9, 6.9, 7.7], "log10_prefactor": 13.7}, {"step": "CoCl2* → CoCl2(g)", "rev-vdW-DF2": [3.55, 3.55, -19.6, -13.1, -8.6], "r²SCAN+rVV10": [2.99, 2.99, -13.6, -8.2, -4.4], "optB88-vdW": [3.37, 3.37, -17.6, -11.5, -7.3], "RPBE": [2.37, 2.37, -6.9, -2.7, 0.2], "log10_prefactor": 18.1}], "SiH3Cl*": [{"step": "SiH3Cl* → SiH3Cl(g)", "rev-vdW-DF2": [0.29, 0.29, 12.4, 12.7, 13.0], "r²SCAN+rVV10": [0.29, 0.29, 12.4, 12.7, 12.9], "optB88-vdW": [0.36, 0.36, 11.7, 12.1, 12.4], "RPBE": [-0.14, 0.0, 13.0, 13.1, 13.1], "log10_prefactor": 15.3}, {"step": "SiH3Cl* → SiH2Cl* + H*", "values": "as above"}, {"step": "SiH3Cl* → SiH3* + Cl*", "rev-vdW-DF2": [-0.78, 0.76, 4.1, 5.4, 6.4], "r²SCAN+rVV10": [-1.03, 0.8, 3.6, 5.1, 6.1], "optB88-vdW": [-0.62, 0.83, 3.3, 4.8, 5.8], "RPBE": [-0.46, 1.0, 1.5, 3.3, 4.6], "bonds_at_the_saddle": "Si–Cl 2.31 Å", "log10_prefactor": 12.1}]}, "the_precursor_alone": {"about": "One dose and purge of the precursor on the clean face at 400 °C, in rev-vdW-DF2's simulation.", "gases_given_off_less_taken_up_per_nm2": {"Cl2(g)": 14, "[CoCl2]2(g)": -13, "CoCl2(g)": -12, "SiCl4(g)": 9.1, "SiCl2(g)": 0.84}, "left_on_each_nm2": {"Cl*": 7.9, "Co*": 3.6, "CoCl*": 0.064, "CoCl2*": 0.058}, "doubt": "For its gases to leave at 400 °C, the model's crowding has to weaken their binding: Cl2's by at least 1.3 eV. On a real face they may stay, or react in another way.", "one_of_its_routes": "[CoCl2]2(g) → 2 Co(s) + 2 Cl2(g)", "steps": [{"step": "[CoCl2]2(g) → 2 CoCl2*", "values": "as above"}, {"step": "CoCl2* → CoCl* + Cl*", "times": "2", "values": "as above"}, {"step": "CoCl* → Co* + Cl*", "times": "2", "values": "as above"}, {"step": "2 Cl* → Cl2(g)", "times": "2", "note": "No minimum was found for Cl2*, whose pieces stand for it.", "rev-vdW-DF2": [3.61, 3.61, -22.1, -15.6, -11.0], "r²SCAN+rVV10": [4.12, 4.12, -27.6, -20.1, -14.8], "optB88-vdW": [3.59, 3.59, -21.9, -15.4, -10.8], "RPBE": [2.9, 2.9, -14.6, -9.3, -5.7], "log10_prefactor": 16.2}, {"step": "Co* → Co(s)", "times": "2", "values": "as above"}]}, "by_thermodynamics": {"about": "Each reactant's most favourable overall reaction by itself or with the film, whatever its rate, among the calculated solids and this network's gases, by rev-vdW-DF2's free energy at 300 °C.", "CoCl2": {"reaction": "3 CoSi2(s) + [CoCl2]2(g) → 5 CoSi(s) + SiCl4(g)", "electronic energy, and free energy at 200, 300 and 400 °C with each gas at 1 bar, in eV": {"rev-vdW-DF2": [-6.18, -5.7, -5.6, -5.5], "r²SCAN+rVV10": [-4.84, -4.35, -4.26, -4.16], "optB88-vdW": [-5.68, -5.19, -5.1, -5.0], "RPBE": [-5.32, -4.83, -4.74, -4.64]}, "agreement": "The functionals agree on the sign at 300 °C, where they differ by up to 1.34 eV, or 27% of its mean size."}, "SiH3Cl": {"reaction": "SiH3Cl(g) → 3/4 Si(s) + 1/4 SiCl4(g) + 3/2 H2(g)", "electronic energy, and free energy at 200, 300 and 400 °C with each gas at 1 bar, in eV": {"rev-vdW-DF2": [-0.21, -0.53, -0.59, -0.65], "r²SCAN+rVV10": [-0.18, -0.5, -0.56, -0.62], "optB88-vdW": [-0.17, -0.5, -0.56, -0.62], "RPBE": [-0.01, -0.33, -0.39, -0.45]}, "agreement": "The functionals agree on the sign at 300 °C, where they differ by up to 0.20 eV, or 38% of its mean size."}}, "decomposition_in_the_gas": {"method": "Single points in Gaussian bases in our DFT code, on PBE0-D3(BJ) structures, for the single steps that a search with the learned potential OrbMol-v2 found likeliest. Saddles have transition-state theory's rates, and bonds that break without one a ceiling, from rejoining at every collision. The rates are for 10 Pa of the vapour in 100 Pa of N2, and are forward ones alone, so less is lost where the products rejoin. Surfaces, chains and routes of several steps aren't counted, and can be far faster. Against 5 measured rates of silanes' and aluminium alkyls' eliminations at high pressure, the rates were off by a mean factor of 18.1 in ωB97M-V, 19.8 in PBE0-D3(BJ) and 86.0 in r²SCAN-D4. As free-energy barriers, in ωB97M-V, 8 differences between them of over 0.2 eV (0.68 on average) were 29% off, and 100% had the right sign. So ωB97M-V missed our pass mark (tenfold, with differences under 50% off and 85% right in sign). No transition metal's rate was checked, nor the slowing at low pressure. These rates aren't in the simulation.", "CoCl2": {"fastest_at_400_°C": "CoCl2 → CoCl + Cl", "doubts": ["The splitting of Co2Cl4 isn't counted as decomposition. In ωB97M-V, under 0.1% of the formula units in 10 Pa are single CoCl2 at 100 °C, and 99.2% at 400 °C. The total lacks their reactions with each other, and the oligomers' own channels."], "log10 of a ceiling on the calculated channels' forward rate per second at 200, 300 and 400 °C": {"ωB97M-V": [-34.8, -26.1, -20.5], "PBE0-D3(BJ)": [-35.9, -26.8, -21.1], "r²SCAN-D4": [-36.8, -27.6, -21.7], "ωB97M(2)": [-34.3, -25.6, -20.1], "CCSD(T)": [-36.7, -27.6, -21.9]}}, "SiH3Cl": {"fastest_at_400_°C": "SiH3Cl → SiHCl + H2", "log10 of the calculated channels' forward rate per second at 200, 300 and 400 °C": {"ωB97M-V": [-16.1, -11.2, -7.7], "PBE0-D3(BJ)": [-14.9, -10.2, -6.9], "r²SCAN-D4": [-14.4, -9.8, -6.6], "ωB97M(2)": [-17.2, -12.1, -8.5], "CCSD(T)": [-16.5, -11.5, -8.0]}}}}, "simulated_growth": {"about": "Simulated every 25 °C. Growth is the metal's atoms a nm² in the last cycle, and counts from 0.15. It's unlimited, as in chemical vapour deposition, if it's over 30 or if a dose of the precursor by itself still deposits over a quarter as much after 200 to 1,900 s of it, on the shared steps, which lack any traps or routes that this cycle's add. That deposit may then still be changing, by tenfold or more. What one reactant deposits otherwise is named at about that share, and etching is a net loss of the metal. Such rates assume an endless supply of gas. Self-limited growth needn't be saturated, since the cycle may clear the residues that stop a reactant by itself. A window is where growth is self-limited, the metal's share of the deposit is within 9 at.% of the film's, the precursor doesn't go on depositing with its residues, and no foreign solid is named. One is named only if it's favoured at the end of every dose (in unlimited growth, of the precursor's), among the elements and the incomplete set of compounds, nearly all binary, that were calculated. The face also has to hold over one atom a nm² of each of its foreign elements, even if only in whole ligands, so a solid may be favoured within a window too. Of several, the one that gains most for each of its atoms is named, though another may be more stable. Where the cycles swing, and no solid passes that test in all of them, one that passes it in over half of them is named. All four functionals put every checked deposition from a halide, a carbonyl or RuO4 too far uphill, by about half of its enthalpy's mean size, so a lack of growth, or etching, may be false even where they agree.", "doubt": "For this halide the functionals may err downhill. rev-vdW-DF2's enthalpy of 1/2 [CoCl2]2(g) → Co(s) + Cl2(g) at 25 °C is 0.99 eV, 40% under ωB97M-V's 1.66 (which uses the metal's measured sublimation), and optB88-vdW's is near it. So their growth, above all by the precursor alone, may be false or begin too cold. Any metal from the precursor by itself grows at this compound face's rates, though it would soon cover the face, so such growth may be false. In rev-vdW-DF2 CoCl2's dose is over 10,000 times its vapour pressure at 50 to 225 °C, so it would probably just condense there. The model doesn't let it, so any growth there may be false. At 225 °C in optB88-vdW the cycles don't settle, but swing, and their mean is given. Such swings need the model's uniform layer, and may not be real. In rev-vdW-DF2 at 200 to 400 °C a dose converts or removes nearly all of the main solid in the one layer within reach, so with a deeper reach it might go on. Near or below the simulated amounts of Cl*, DFT's layers rebuild the face or react, so their saturation is unsure, and a real face may go on reacting.", "rev-vdW-DF2": {"outcomes": {"50 °C": "no growth of CoSi2, with solid CoCl2 favoured", "75 to 100 °C": "no growth of CoSi2", "125 to 175 °C": "self-limited growth, off the film's composition", "200 °C": "self-limited growth, off the film's composition; a dose converts or removes nearly all of the main solid within reach, so the amounts may depend on that assumed depth", "225 to 250 °C": "self-limited growth; a dose converts or removes nearly all of the main solid within reach, so the amounts may depend on that assumed depth", "275 °C": "unlimited growth, with solid CoCl2 favoured; a dose converts or removes nearly all of the main solid within reach, so the amounts may depend on that assumed depth", "300 to 650 °C": "unlimited growth; a dose converts or removes nearly all of the main solid within reach, so the amounts may depend on that assumed depth"}, "°C": [100, 150, 200, 250, 300, 350, 400], "Co in a cycle": [0.082, 1.3, 9.2, 20, 49, 54, 62], "Si in a cycle": [0.026, 1.3, 10, 41, 99, 110, 120], "Co from the precursor alone": [0, 0, 0.02, 0.19, 1.2, 5.0, 14], "at_100_°C_where_the_cycles_give_no_growth": {"left_on_each_nm2": {"Cl*": 8.1, "SiCl3*": 3.3, "Co*": 1.6, "H*": 0.16}, "most_limiting_step": "SiH3Cl* → SiH2Cl* + H*, in the dose and purge of SiH3Cl. Its barrier on the bare face is 0.33 eV. Made ten times faster both ways, it raises the growth a few cycles later from 0.073 to 0.5, the most of 10 tried that pile up no residue. Over the last 20 of 200 more cycles the mean growth is 0.62 with that haste, and 0.09 without."}}, "r²SCAN+rVV10": {"°C": [100, 150, 200, 250, 300, 350, 400], "Co in a cycle": [0.061, 0.41, 3.0, 8.1, 16, 21, 25], "Si in a cycle": [0, 0.41, 3.0, 8.9, 25, 42, 49], "Co from the precursor alone": [0, 0, 0, 0, 0, 0.0083, 0], "still_changing_in_the_last_cycle": "50 °C", "earlier_cycles_that_did_grow_where_the_last_doesn't,_if_ten_or_more": {"75 °C": 13}, "at_100_°C_where_the_cycles_give_no_growth": {"left_on_each_nm2": {"Cl*": 8.1, "H*": 5.4, "SiCl3*": 3.3, "Co*": 2.3}, "most_limiting_step": "SiH3Cl* → SiH2Cl* + H*, in the dose and purge of SiH3Cl. Its barrier on the bare face is 0.24 eV. Made ten times faster both ways, it raises the growth a few cycles later from 0.061 to 0.2, the most of 9 tried that pile up no residue. Over the last 20 of 200 more cycles the mean growth is 0.2 with that haste, and 0.061 without."}}, "optB88-vdW": {"outcomes": {"50 °C": "no growth of CoSi2, with solid CoCl2 favoured", "75 to 100 °C": "no growth of CoSi2", "125 to 175 °C": "self-limited growth, off the film's composition", "200 °C": "self-limited growth, off the film's composition; a dose converts or removes nearly all of the main solid within reach, so the amounts may depend on that assumed depth", "225 to 250 °C": "self-limited growth; a dose converts or removes nearly all of the main solid within reach, so the amounts may depend on that assumed depth", "275 °C": "unlimited growth, with solid CoCl2 favoured; a dose converts or removes nearly all of the main solid within reach, so the amounts may depend on that assumed depth", "300 to 650 °C": "unlimited growth; a dose converts or removes nearly all of the main solid within reach, so the amounts may depend on that assumed depth"}, "°C": [100, 150, 200, 250, 300, 350, 400], "Co in a cycle": [0.059, 0.57, 6.2, 23, 47, 43, 38], "Si in a cycle": [0.028, 0.57, 6.9, 46, 93, 86, 76], "Co from the precursor alone": [0, 0, 0.0092, 0.015, 0.073, 0.36, 1.1], "still_changing_in_the_last_cycle": "50 and 100 °C", "earlier_cycles_that_did_grow_where_the_last_doesn't,_if_ten_or_more": {"50 °C": 11}, "where_the_layer_swings_from_cycle_to_cycle_so_that_the_last_ones'_mean_is_given": "225 °C", "at_100_°C_where_the_cycles_give_no_growth": {"left_on_each_nm2": {"Cl*": 8.1, "SiCl3*": 3.3, "Co*": 1.9, "H*": 0.2}, "most_limiting_step": "SiH3Cl* → SiH2Cl* + H*, in the dose and purge of SiH3Cl. Its barrier on the bare face is 0.39 eV. Made ten times faster both ways, it raises the growth a few cycles later from 0.061 to 0.49, the most of 14 tried that pile up no residue. Over the last 20 of 200 more cycles the mean growth is 0.6 with that haste, and 0.094 without."}}, "RPBE": {"outcomes": {"50 to 175 °C": "no growth of CoSi2", "200 to 350 °C": "self-limited growth, off the film's composition", "375 to 650 °C": "self-limited growth, off the film's composition; a dose converts or removes nearly all of the main solid within reach, so the amounts may depend on that assumed depth"}, "°C": [100, 150, 200, 250, 300, 350, 400], "Co in a cycle": [0, 0.02, 0.17, 0.76, 2.1, 4.4, 5.8], "Si in a cycle": [0, -0.0069, 0, 0.027, 0.15, 0.72, 2.2], "Co from the precursor alone": [0, -0.041, 0.011, 0, 0, 0, 0], "still_changing_in_the_last_cycle": "150 °C", "at_175_°C_where_the_cycles_give_no_growth": {"left_on_each_nm2": {"Co*": 3.9, "CoCl*": 3.3, "Cl*": 2.1, "CoCl2*": 0.15}, "most_limiting_step": "SiH3Cl* → SiH2Cl* + H*, in the dose and purge of SiH3Cl. Its barrier on the bare face is 0.40 eV. Made ten times faster both ways, it raises the growth a few cycles later from 0.094 to 0.42, the most of 8 tried that pile up no residue. Over the last 20 of 200 more cycles the mean growth is 0.45 with that haste, and 0.071 without."}}, "rev-vdW-DF2, if every adsorbate crowds every other": {"50 to 100 °C": "no growth of CoSi2, with solid CoCl2 favoured", "125 to 200 °C": "no growth of CoSi2", "225 to 275 °C": "self-limited growth, off the film's composition", "300 to 325 °C": "self-limited growth; a dose converts or removes nearly all of the main solid within reach, so the amounts may depend on that assumed depth", "350 to 650 °C": "unlimited growth; a dose converts or removes nearly all of the main solid within reach, so the amounts may depend on that assumed depth"}, "rev-vdW-DF2, if a metal atom can join or leave the film with one halogen, as at a kink": {"50 °C": "no growth of CoSi2, with solid CoCl2 favoured", "75 to 100 °C": "no growth of CoSi2", "125 to 175 °C": "self-limited growth, off the film's composition", "200 °C": "self-limited growth, off the film's composition; a dose converts or removes nearly all of the main solid within reach, so the amounts may depend on that assumed depth", "225 to 250 °C": "self-limited growth; a dose converts or removes nearly all of the main solid within reach, so the amounts may depend on that assumed depth", "275 °C": "unlimited growth, with solid CoCl2 favoured; a dose converts or removes nearly all of the main solid within reach, so the amounts may depend on that assumed depth", "300 to 650 °C": "unlimited growth; a dose converts or removes nearly all of the main solid within reach, so the amounts may depend on that assumed depth"}}, "one_simulated_cycle": {"about": "Cycle 100 of rev-vdW-DF2's simulation at 250 °C, on each nm². Only the largest amounts are given.", "doses": [{"dose": "CoCl2", "gases_given_off_less_taken_up": {"[CoCl2]2(g)": -10, "SiCl2(g)": 6.0, "SiCl4(g)": 5.2, "Cl2(g)": 0.24, "CoCl2(g)": -0.19}, "left_after_its_purge": {"Cl*": 8.1, "Co*": 3.4, "SiCl3*": 3.3}, "change_in_solids": {"Co2Si(s)": 9.0, "CoSi2(s)": -5.0, "Co(s)": 3.9}}, {"dose": "SiH3Cl", "gases_given_off_less_taken_up": {"H2(g)": 110, "SiH3Cl(g)": -82, "SiCl2(g)": 30, "HCl(g)": 29, "SiHCl3(g)": 0.017}, "left_after_its_purge": {"Si*": 11, "Cl*": 8.1, "SiCl*": 2.6}, "change_in_solids": {"CoSi2(s)": 25, "Co2Si(s)": -9.0, "Co(s)": -3.9, "CoSi(s)": 0.041}}]}, "simulated_window_up_to_400_°C": {"rev-vdW-DF2": "225 to 250 °C", "r²SCAN+rVV10": "300 to 400 °C", "optB88-vdW": "225 to 250 °C", "RPBE": "none", "agreement": "The functionals disagree on whether there is one.", "rev-vdW-DF2, if every adsorbate crowds every other": "300 to 325 °C", "rev-vdW-DF2, if a metal atom can join or leave the film with one halogen, as at a kink": "225 to 250 °C", "caveat": "Within rev-vdW-DF2's window, a long dose of the precursor by itself favours solid CoCl2. So it would condense at this pressure.", "solids_within_a_cycle": "At 250 °C rev-vdW-DF2 favours solid CoCl2 after CoCl2, by 0.08 eV an atom. The model keeps such atoms on top, for another dose to remove, so a real film may be less pure, or that solid.", "self-limited growth, without the window's other conditions": {"rev-vdW-DF2": "125 to 250 °C", "r²SCAN+rVV10": "125 to 400 °C", "optB88-vdW": "125 to 250 °C", "RPBE": "200 to 400 °C"}}}